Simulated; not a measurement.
{"formula": "Ca2Pt3AuZn4", "space_group": "P-4m2", "property": "Bader charges", "method": {"name": "r²SCAN, with Bader's analysis of the density", "program": "our DFT code", "known_error": "In our tests on over 100 crystals, our DFT code's and VASP's mean charges of an element differed by 0.01 e in the median, and by about 0.3 e at most, in perchlorates, where our DFT code's match a calculation with all the electrons."}, "notes": ["Sites are numbered by element in the order of the structure's list, and are given only where an element's atoms differ by 0.05 e or more.", "A Bader charge is not an oxidation state: in a salt it's usually smaller, and in an alloy it also counts how the atoms share the space.", "Our own script averages the atoms' charges, and gives any maximum of the density on a bond between two like atoms of a non-metal or metalloid to those atoms.", "Electrons between the atoms, as in an electride, count as an atom's unless the density has a maximum there.", "The values leave out spin–orbit coupling."], "structure": {"cell": {"a": 4.087, "c": 11.11}, "sites": [["Ca", "2g", 0, 0.5, 0.2563], ["Pt", "1a", 0, 0, 0], ["Pt", "2g", 0, 0.5, 0.6383], ["Au", "1b", 0.5, 0.5, 0], ["Zn", "1c", 0.5, 0.5, 0.5], ["Zn", "1d", 0, 0, 0.5], ["Zn", "2g", 0, 0.5, 0.8599]], "relaxed_in": "r²SCAN", "starting_structure": "a calculated one from the Alexandria database"}, "values": {"mean_charges_e": {"Ca": 1.46, "Pt": -1.2, "Au": -0.61, "Zn": 0.32}, "charges_of_unlike_sites_e": {"Pt1": -0.8, "Pt2": -1.4, "Zn1": 0.38, "Zn2": 0.38, "Zn3": 0.27}, "mean_basin_volumes_Å3": {"Ca": 13.7, "Pt": 26.1, "Au": 22.7, "Zn": 14.3}}, "ground_state": {"method": "r²SCAN", "program": "our DFT code", "energy_above_hull_meV_per_atom": 48, "magnetic_order": "none"}, "run_times": {"this_property": ["Our DFT code, r²SCAN single point with Bader charges (10 atoms, 432 k-points): 42 s on 4 vCPUs (AMD EPYC)."]}}